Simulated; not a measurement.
{"property": "capture of carriers at a defect's level", "host": "α-Al₂O₃", "formula": "Al2O3", "space_group": "R-3c", "defect": "Zr on a site of Al next to Zr on a site of Al", "symbol": "Zr_Al–Zr_Al", "level": "(+2/+1)", "series": ["Capture at the levels of Zr_Al–Zr_Al in α-Al₂O₃", "Capture at the (+2/+1) level of Zr_Al in α-Al₂O₃, alone and with a neighbouring defect"], "method": "Every value is calculated by DFT, and not measured, in our plane-wave PAW DFT code. Each is under its method's name: the screened hybrid HSE06; DD-r²SCAN, which is r²SCAN with a share of 1/ε∞ = 0.322 of unscreened exact exchange; the middle-range hybrid HISS; or plain r²SCAN, whose gap is too narrow. The cell has 190 sites, on r²SCAN's lattice, with one mean-value k-point and smooth cutoffs centred on 510 eV (HSE06 and HISS) and 540 eV (DD-r²SCAN and r²SCAN). Each charge's start came from a search of many sites, shapes and spins in r²SCAN and HSE06, on an earlier build. HSE06 relaxed those starts. To find two states that a downhill path joins, one charge's structure is then given the other charge and relaxed. Each method relaxed both states at those spins, and followed each along the line through the minima, with closed shells kept unpolarised. Lower electronic states were searched for at both minima's structures, and not at the other points. The points take a looser SCF tolerance than the default, which moved a test's energy by under 0.2 meV. Where the carrier leaves its orbital on the defect, the difference of the two curves is extended as a straight line. Levels have Kumagai and Oba's correction (Phys. Rev. B 89, 195205), and count from that method's own band edges. The ions beyond the cell are added, as a second vibration that a point charge displaces, to the relaxation energies, Huang–Rhys factors, light, barriers and cross-sections. Cross-sections follow Alkauskas, Yan and Van de Walle (Phys. Rev. B 90, 075202), on each method's anharmonic curves. All take HSE06's electron–phonon coupling with the bands within 26 meV of the edge, uncorrected for the cell's charge, and a point charge's Sommerfeld factor at HSE06's harmonic mean mass. That analysis is by our own code. There is no spin–orbit coupling, dispersion term, vibrational entropy or narrowing of the gap by vibrations.", "lab_check": {"result": "This kind missed most of the marks that were set before it was compared with measurements. Only its levels passed. The figures are HSE06's, mostly for Si, Ge and GaN, and no gate oxide or silicon nitride was checked.", "levels": "Passed in HSE06 and DD-r²SCAN, and missed in the other two. 55 of 57 were found, and missed by 0.13 eV on average (10% of the gap), and by up to 0.67. DD-r²SCAN's missed by 0.13, HISS's by 0.18 and r²SCAN's by 0.28. Differences within a host missed by 0.14 eV, which is 90% of their mean size, though those over 0.2 eV had the right sign in 93% of pairs. The only three in oxides (Ga₂O₃ and ZnO) were all about 0.4 eV too shallow (34 to 71% of their depth). HSE06's gaps of GaN and AlN are 8% too narrow, and the other hybrids' 5 to 16% too wide. Oxides' gaps may be further off.", "relaxation_energies": "Missed. 20 were too large by 0.17 eV on average (53% of the measured mean), as an offset and not a factor, and the other hybrids' were larger still. In GaN about 0.07 eV of that comes from how the measured ones are defined. Changes within a host were good to 28%, and those over 0.1 eV had the right sign in 96% of pairs. Ten phonon energies were 37% too low, largely as they leave out the ions beyond the cell.", "light": "Missed. All 16 energies were too low, by 0.45 eV on average (17%; DD-r²SCAN's missed by 12% and HISS's by 11%) and by up to 1.3 in ZnO, though changes over 0.2 eV within a host all had the right sign. Ten widths in GaN were within 11% on average, but their order was unreliable.", "cross_sections": "Missed badly. 30 of 44 got a value. The 16 that release under three times their relaxation energy were off by a median factor of 10, and by up to 10⁵. The other 14 were off by a median factor of about 6,000, and by up to 10¹⁰ or more, nearly all too low, as were all 7 at attractive centres.", "barriers": "Missed. The cross-sections' own had a value for only 11, which missed by 0.02 eV on average, or as much as their size. Of the 16 classical barriers on the curves, 8 were under 0.1 eV, and the rest were 0.12 to 2.3 eV. So a high barrier or a small cross-section here doesn't show that the real capture is slow."}, "known_error": "A random sample, of 69 levels of 25 defects, was repeated in HSE06 in a cell about twice as large, at one k-point. In gaps over 2 eV the levels moved by 0.3% of the gap on average, the relaxation energies by 1.5% of their mean and the barriers by 5% of theirs. In narrower gaps those were 1.3%, 7% and 27%, the last mostly in a few cases. Cross-sections typically moved under twofold, but at worst by over 10⁵ (in Ge). By the later, fuller set of those repeats, about one in nine distances between the minima, and one in seven Huang–Rhys factors, moved by 10% or more. Searching 26 crossings in all coordinates changed their barriers by about 20% of their mean, and lowered 5 by over 0.1 eV. In a small cell, VASP's HSE06 repeated 172 sums of the two relaxation energies to 0.3% of their mean in the wider gaps, and to 0.5% in the narrower. In one more it ended in another electronic state, and was 55% higher. A barrier that rests on an extended curve is rough. Searching 61 defects again, with three times the random moves, found a lower state at 7 of their 183 stable charges (4%).", "definitions": "Q is the mass-weighted distance along the straight line from the higher charge's minimum (x = 0) to the lower's (x = 1). A charge's relaxation energy is its energy at the other's structure above its own minimum. Its phonon energy is from the cell's curvature along Q about that minimum, and its Huang–Rhys factor counts the phonons in its relaxation. A barrier on the curves is the least classical energy at which the two states meet, with the carrier at its band's edge. Tunnelling or a crossing off the line can make a real activation energy far lower, and a repulsive centre's field adds to it. Marcus's is (released − λ)²/4λ, for the mean relaxation energy λ, where the two are within twofold. A capture is inverted if it releases more than the final charge's relaxation energy. Light's energies are vertical ones, between the level and that band's edge. They're given where they lie in the gap and both charges keep the carrier on the defect, and don't show that it glows. A width is at half height, for a Gaussian. It takes one vibration along the line for all those in the cell, and so is narrower than they would give wherever soft and stiff ones both take part. A cross-section is for direct capture by many phonons alone, into one final structure, and is the coefficient over √(3kT/m), with the density-of-states mass. It leaves out capture through excited or hydrogen-like states, other vibrations, Auger capture and light, so a real one can be far larger. The carrier is taken to be in its band, though many oxides trap holes by themselves. A host's atom between the sites, with an empty site beside it, has sometimes just swung aside by about 1 Å, with its bonds whole. A small v is a vacancy.", "notes_with_values_in_HSE06_unless_they_name_another_method": ["Some of these results are doubtful; see the notes after them."], "band_gap_eV": {"HSE06": 8.11, "DD-r²SCAN": 10.15, "HISS": 9.45, "r²SCAN": 7.15}, "level_above_valence_band_eV": {"HSE06": 4.92, "DD-r²SCAN": 5.96, "HISS": 5.58, "r²SCAN": 4.09}, "distance_between_the_minima_u½Å": {"HSE06": 2.32, "DD-r²SCAN": 2.37, "HISS": 2.33, "r²SCAN": 2.39}, "longest_move_of_an_atom_Å": {"HSE06": 0.15, "DD-r²SCAN": 0.15, "HISS": 0.15, "r²SCAN": 0.15}, "part_of_each_relaxation_energy_from_ions_beyond_the_cell_eV": 0.39, "states": [{"charge": 2, "net_spin_μB": 0, "structure_in_HSE06": "One Zr lies on a 6-fold site of Al, with 6 O at 1.96 to 2.17 Å. One Zr lies on a 6-fold site of Al, with 6 O at 1.96 to 2.17 Å. Those two atoms are 3.06 Å apart.", "relaxation_energy_eV": {"HSE06": 1.54, "DD-r²SCAN": 1.66, "HISS": 1.64, "r²SCAN": 1.51}, "phonon_energy_meV": {"HSE06": 41, "DD-r²SCAN": 42, "HISS": 43, "r²SCAN": 39}, "Huang_Rhys_factor": {"HSE06": 32.0, "DD-r²SCAN": 34.0, "HISS": 33.0, "r²SCAN": 32.0}}, {"charge": 1, "net_spin_μB": 1, "structure_in_HSE06": "One Zr lies on a 6-fold site of Al, with 6 O at 2.02 to 2.16 Å. One Zr lies on a 6-fold site of Al, with 6 O at 2.02 to 2.16 Å. Those two atoms are 2.76 Å apart.", "relaxation_energy_eV": {"HSE06": 1.46, "DD-r²SCAN": 1.57, "HISS": 1.54, "r²SCAN": 1.42}, "phonon_energy_meV": {"HSE06": 44, "DD-r²SCAN": 46, "HISS": 46, "r²SCAN": 43}, "Huang_Rhys_factor": {"HSE06": 28.0, "DD-r²SCAN": 29.0, "HISS": 29.0, "r²SCAN": 28.0}}], "electron_capture": {"reaction": "Zr_Al–Zr_Al(+2) + e⁻ → Zr_Al–Zr_Al(+1)", "centre": "attractive", "energy_released_eV": {"HSE06": 3.19, "DD-r²SCAN": 4.19, "HISS": 3.86, "r²SCAN": 3.06}, "barrier_rests_on_an_extended_curve_in": "HSE06, DD-r²SCAN, HISS and r²SCAN", "Marcus's_barrier_eV": {"HSE06": 0.48, "DD-r²SCAN": 1.03, "HISS": 0.81, "r²SCAN": 0.43}, "emitted_light_eV": {"HSE06": 1.73, "DD-r²SCAN": 2.62, "HISS": 2.32, "r²SCAN": 1.64}, "its_width_at_0_K_eV": {"HSE06": 0.66, "DD-r²SCAN": 0.68, "HISS": 0.68, "r²SCAN": 0.64}, "absorbed_light_that_frees_the_carrier_eV": {"HSE06": 4.73, "DD-r²SCAN": 5.85, "HISS": 5.5, "r²SCAN": 4.57}, "doubts_on_the_cross_section": "An attractive centre often captures much faster through its hydrogen-like states.", "direct_multiphonon_cross_section_at_300_K_cm²": {"HSE06": 4.3e-18, "DD-r²SCAN": 4.1e-23, "HISS": 3.6e-21, "r²SCAN": 9.8e-18}, "its_range_among_the_hybrids_in_decades": 5.0, "in_HSE06": {"coupling_eV_per_u½Å": 0.068, "coupling_taken_at": "Zr_Al–Zr_Al(+1)", "Sommerfeld_factor_at_300_K": 20.0, "coefficient_at_300_K_cm³_per_s": 8.2e-11, "cross_section_cm²": {"150 K": 2.7e-18, "450 K": 1.2e-17}, "its_activation_energy_near_300_K_eV": 0.05}}, "hole_capture": {"reaction": "Zr_Al–Zr_Al(+1) + h⁺ → Zr_Al–Zr_Al(+2)", "centre": "repulsive", "energy_released_eV": {"HSE06": 4.92, "DD-r²SCAN": 5.96, "HISS": 5.58, "r²SCAN": 4.09}, "barrier_on_the_curves_eV": {"DD-r²SCAN": "over 2.5", "HISS": "over 2.5"}, "Marcus's_barrier_eV": {"HSE06": 1.96, "DD-r²SCAN": "over 2.5", "HISS": "over 2.5", "r²SCAN": 1.17}, "emitted_light_eV": {"HSE06": 3.38, "DD-r²SCAN": 4.3, "HISS": 3.94, "r²SCAN": 2.58}, "its_width_at_0_K_eV": {"HSE06": 0.71, "DD-r²SCAN": 0.74, "HISS": 0.74, "r²SCAN": 0.7}, "absorbed_light_that_frees_the_carrier_eV": {"HSE06": 6.38, "DD-r²SCAN": 7.52, "HISS": 7.13, "r²SCAN": 5.51}, "doubts_on_the_cross_section": "In HSE06 the capture releases over three times its relaxation energy, where one vibration gives far too little, and other routes usually take over. The coupling along the line is very weak, as it is where symmetry forbids it, so other vibrations, or a band just past the edge, may carry the capture.", "direct_multiphonon_cross_section_at_300_K_cm²": {"HSE06": "under 1e-24", "DD-r²SCAN": "under 1e-24", "HISS": "under 1e-24", "r²SCAN": "under 1e-24"}, "in_HSE06": {"coupling_eV_per_u½Å": 0.0001, "coupling_taken_at": "Zr_Al–Zr_Al(+2)", "Sommerfeld_factor_at_300_K": 0.0013}}, "agreement_between_methods": {"the_level_lies": {"in the gap's upper half": "HSE06, DD-r²SCAN, HISS and r²SCAN"}, "the_lower_barrier_on_the_curves_is": {"the electron's": "HSE06, DD-r²SCAN, HISS and r²SCAN"}, "the_electron's_capture_is": {"inverted": "HSE06, DD-r²SCAN, HISS and r²SCAN"}, "the_hole's_capture_is": {"inverted": "HSE06, DD-r²SCAN, HISS and r²SCAN"}, "range_of_λ_among_the_hybrids_as_percent_of_its_mean": 7}, "atoms_in_HSE06": {"orbital_that_takes_the_carrier": "By Löwdin's projections at x = 0.5 and one k-point, which can make like atoms differ, it has 38% on Zr2 (mostly d) and 38% on Zr1 (mostly d), and 0% on the half of the atoms that is furthest from the defect.", "bonds_and_near_distances_that_change_most_Å_from_+2_to_+1": ["Zr1–Zr2 3.06 → 2.76", "O2–Zr2 1.962 → 2.016", "O5–Zr2 1.962 → 2.016", "O6–Zr2 1.962 → 2.016", "O4–Zr1 1.962 → 2.015", "O1–Zr1 1.962 → 2.015", "O3–Zr1 1.962 → 2.015"], "columns": "atom | place at x = 0, in Å from the defect's middle | move to x = 1, in Å | moments at x = 0 and 1, in μB | Bader charges likewise", "nearest_atoms": ["Zr1 | 0.00 0.00 1.53 | 0.00 0.00 -0.15 | 0.00 0.35 | 2.70 2.44", "Zr2 | 0.00 0.00 -1.53 | 0.00 0.00 0.15 | 0.00 0.35 | 2.70 2.44", "O1 | -0.83 1.65 2.20 | 0.02 0.00 0.01 | 0.00 0.01 | -1.58 -1.61", "O2 | -1.01 1.55 -2.19 | -0.01 -0.02 -0.01 | 0.00 0.01 | -1.58 -1.61", "O3 | 1.84 -0.10 2.20 | -0.01 -0.02 0.01 | 0.00 0.01 | -1.58 -1.61", "O4 | -1.01 -1.54 2.20 | -0.01 0.02 0.01 | 0.00 0.01 | -1.58 -1.61", "O5 | -0.84 -1.65 -2.19 | 0.02 0.00 -0.01 | 0.00 0.01 | -1.58 -1.61", "O6 | 1.84 0.10 -2.19 | -0.01 0.02 -0.01 | 0.00 0.01 | -1.58 -1.61", "O7 | 0.77 -1.34 0.00 | 0.06 -0.11 0.00 | 0.00 0.04 | -1.56 -1.58", "O8 | 0.77 1.33 0.00 | 0.06 0.11 0.00 | 0.00 0.04 | -1.56 -1.58", "O9 | -1.54 0.00 0.00 | -0.12 0.00 0.00 | 0.00 0.04 | -1.56 -1.58"]}, "curves_in_HSE06": {"columns": "x | Q in u½Å | the cell's energy in eV above its own minimum, of Zr_Al–Zr_Al(+2) | of Zr_Al–Zr_Al(+1). Brackets mark a point that the curve leaves out, as one charge's electrons are changing their state there or before it, and a dash one that wasn't obtained.", "points": ["-1.61 | -3.74 | 2.598 | –", "-1.17 | -2.72 | 1.394 | –", "-0.76 | -1.75 | 0.592 | (2.635)", "-0.36 | -0.83 | 0.134 | 1.833", "0.00 | 0.00 | 0.000 | 1.061", "0.25 | 0.58 | 0.069 | 0.623", "0.50 | 1.16 | 0.279 | 0.289", "0.75 | 1.74 | 0.636 | 0.076", "1.67 | 3.87 | 3.299 | 0.617", "1.99 | 4.62 | 4.747 | 1.416", "2.31 | 5.38 | 6.490 | 2.618"]}, "host_crystal": {"primitive_cell_Å": ["-4.7596 0.0000 0.0000", "2.3798 -4.1219 0.0000", "-2.3798 1.3740 4.3321"], "supercell_matrix": [[-2, -3, -1], [0, 2, -1], [3, 0, -1]], "nearest_image_Å": 12.7, "means_over_directions_in_r²SCAN": {"optical_permittivity": 3.1, "static_permittivity": 10.1, "mean_longitudinal_optical_phonon_meV": 108}, "masses_of_one_band_and_valley_in_HSE06": {"electron": {"density_of_states": 0.38, "harmonic_mean": 0.38}, "hole": {"density_of_states": 2.1, "harmonic_mean": 0.9}}}, "notes_on_the_results": {"notes_with_values_in_HSE06_unless_they_name_another_method": ["In the search for starts this pair at +2 lay above its separated parts at every Fermi level, so there it isn't bound, and would last only while they can't move."]}, "run_times": ["HSE06 relaxation and search for lower electronic states in our DFT code, 3 runs (190 atoms): 22 to 27 s each on one H100.", "HSE06 in our DFT code: both charges' relaxations, the points of both curves, and the searches for lower electronic states (190 atoms): 172 s on one H100.", "HSE06 relaxation of the perfect supercell, and band edges in the primitive cell, in our DFT code (190 atoms): 22 s on one H200.", "HSE06 electron–phonon couplings with the band edges in our DFT code (190 atoms): 106 s on one H100.", "DD-r²SCAN in our DFT code: both charges' relaxations, the points of both curves, and the searches for lower electronic states (190 atoms): 225 s on one H100.", "DD-r²SCAN relaxation of the perfect supercell, and band edges in the primitive cell, in our DFT code (190 atoms): 14 s on one H200.", "HISS in our DFT code: both charges' relaxations, the points of both curves, and the searches for lower electronic states (190 atoms): 208 s on one H100.", "HISS relaxation of the perfect supercell, and band edges in the primitive cell, in our DFT code (190 atoms): 28 s on one H200.", "r²SCAN in our DFT code: both charges' relaxations, the points of both curves, and the searches for lower electronic states (190 atoms): 780 s on 32 vCPUs (AMD EPYC 9755).", "r²SCAN relaxation of the perfect supercell, and band edges in the primitive cell, in our DFT code (190 atoms): 12 s on 32 vCPUs (AMD EPYC)."]}